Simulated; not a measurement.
{"formula": "C14H10O6U", "space_group": "C2/m", "property": "spin–orbit splittings at the band edges", "method": {"name": "r²SCAN with spin–orbit coupling", "program": "dft", "known_error": "In our tests on 11 semiconductors with no atom heavier than tellurium, r²SCAN's split-off energies were typically 5% under the measured ones (in Carrier and Wei, arXiv:cond-mat/0403409), while its gaps are usually too narrow, and its spin splittings have had only one test against measurement (Sakano et al., arXiv:1205.3005)."}, "notes": ["The bands, and so the gap, were made self-consistent with spin–orbit coupling, with no atom moved.", "The crystal has an inversion, which with time reversal keeps every level twofold, so no band's spins are split.", "Coordinates of k are in the reciprocal axes of the conventional cell.", "The remaining notes are on the crystal's structure and ground state.", "The gap in r²SCAN+rVV10 is typically 20 to 30% too narrow, by our tests.", "With spin–orbit coupling a gap in r²SCAN+rVV10 is usually too narrow, so it needn't be nearer the real one than the gap without."], "caution": "The crystal's structure or ground state is in some doubt; see the notes after the results.", "values": {"r²SCAN_gap_without_the_coupling_eV": 1.93, "r²SCAN_gap_with_the_coupling_eV": 1.77, "valence_top_at": "near k = (0.18, 0.99, 0.48)", "conduction_bottom_at": "zone-boundary point k = (0, 0, 0.5)", "valence_spin_splitting_meV": 0, "valence_spin_splitting_coefficient_α_eV_Å": 0, "conduction_spin_splitting_meV": 0, "conduction_spin_splitting_coefficient_α_eV_Å": 0}, "structure": {"cell": {"a": 7.046, "b": 17.527, "c": 5.348, "beta": 98.43}, "sites": [["U", "2a", 0, 0, 0], ["H", "4h", 0, 0.431, 0.5], ["H", "8j", 0.1347, 0.2186, 0.8842], ["H", "8j", 0.1372, 0.3608, 0.8844], ["C", "4h", 0, 0.1262, 0.5], ["C", "4h", 0, 0.2105, 0.5], ["C", "4h", 0, 0.3692, 0.5], ["C", "8j", 0.0762, 0.2504, 0.7173], ["C", "8j", 0.0772, 0.3295, 0.7167], ["O", "4i", 0.2492, 0, 0.1166], ["O", "8j", 0.0492, 0.0914, 0.707]], "relaxed_in": "r²SCAN+rVV10", "starting_structure": "a measured one from the Crystallography Open Database"}, "ground_state": {"method": "r²SCAN+rVV10", "program": "dft", "energy_above_hull_meV_per_atom": 181, "magnetic_order": "none"}, "notes_on_the_results": {"notes": ["Without the coupling, neither edge is a threefold level that lies clear of the other bands, so no split-off energy is given.", "The remaining notes are on the crystal's structure and ground state.", "Its volume ends 7% smaller and its cell's a ends 8% shorter than in the measured structure from which it began. The calculation leaves out thermal and zero-point expansion."]}, "run_times": {"this_property": ["r²SCAN single point (31 atoms, 32 k-points): 12 s on 4 vCPUs (AMD EPYC).", "r²SCAN single point (31 atoms, 135 k-points): 11 s on 16 vCPUs (AMD EPYC).", "r²SCAN single point with band energies, 3 runs (31 atoms, 32 k-points): from 11 s (bands at 84 k-points) to 12 s (bands at 55 k-points) on 16 vCPUs (AMD EPYC), summing to 34 s.", "r²SCAN+SOC single point with band energies (31 atoms, 32 k-points, with a search for the band edges over many further k-points): 4.7 min on 16 vCPUs (AMD EPYC).", "Together these used 88 vCPU-minutes."]}}